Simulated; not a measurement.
{"formula": "NaPu2Cl8", "space_group": "P-1", "property": "magnetic ordering temperature, exchange couplings and magnons", "method": {"name": "r²SCAN+U (U = 1 eV on Pu) fit to collinear orders' energies, with a classical Monte Carlo", "program": "The DFT code and UppASD 6.0.2", "known_error": "Our tests had too few crystals with such spins to give its error."}, "notes": ["These values belong to the calculated collinear order, which may well not be the real one, and another order would have others.", "The couplings are from the energies of collinear orders, with the relaxed crystal held. 22 runs were made, in cells of up to 22 atoms. The k-meshes have 72 to 140 points.", "The Curie–Weiss temperature is much rougher than an ordering temperature, and can have the wrong sign where couplings compete.", "With the same couplings, quantum spins S would have mean-field and Curie–Weiss temperatures (S + 1)/S times as large as these classical ones.", "With a U the couplings and magnons may still be too strong. Classical spins order too low, which can hide that in the temperature.", "The remaining notes are on the crystal's structure and ground state.", "An order of f orbitals can distort a crystal far more here than it really does.", "r²SCAN+U can choose the wrong magnetic order, or give one to a crystal that really has none."], "caution": "The crystal's structure or ground state is in some doubt; see the notes after the results.", "structure": {"cell": {"a": 6.69, "b": 7.001, "c": 7.163, "alpha": 77.23, "beta": 83.9, "gamma": 76.65}, "sites": [["Na", "1a", 0, 0, 0], ["Pu", "2i", 0.3097, 0.3147, 0.435], ["Cl", "2i", 0.0615, 0.6978, 0.3505], ["Cl", "2i", 0.1367, 0.2549, 0.1567], ["Cl", "2i", 0.3621, 0.9538, 0.7025], ["Cl", "2i", 0.4257, 0.4413, 0.7341]], "relaxed_in": "r²SCAN+U (U = 1 eV on Pu)", "starting_structure": "a calculated one from the Alexandria database"}, "values": {"curie_temperature_K": null}, "ground_state": {"method": "r²SCAN+U", "program": "dft", "energy_above_hull_meV_per_atom": 25, "magnetic_order": "ferromagnetic", "kind_of_order_is_decided_in_this_method": false}, "notes_on_the_results": {"notes": ["Because of the f moments of Pu, none of the figures below is given as a value.", "They are fitted to E = −Σ J e·e over pairs of unit vectors, so a positive J favours parallel spins. There are 11 couplings, out to 8.5 Å, which take in those of longer bonds. Of the couplings, 5 are too small to tell from none, and taken as none. The fit misses the energies by 0.06 meV per spin, where those energies span 29 meV per spin. The spins are Pu 4.5 μB, by the orders' net moments. In this method it is a metal, whose couplings can reach much further than these cells show, so the fit is rougher than an insulator's. Spin–orbit coupling is left out, and the functional describes the f moments of Pu badly, so what follows may be far from the truth.", "The chief couplings in meV, each with the first atom's number of such neighbours: Pu–Pu +1.4 (1 at 4.32 Å), +19.1 (1 at 4.48 Å), +8.6 (1 at 4.50 Å), +0.14 (1 at 6.68 Å), +0.07 (2 at 7.00 Å), −3.8 (2 at 8.49 Å).", "All of one atom's couplings add up to: Pu +21.7 meV.", "Cooled in UppASD, the model ends in a spiral with a period of about 36 Å, 0.42 meV per spin below this order. That gain is 3.7% of the cooled state's energy. In that state the Pu–Pu pairs at 4.50 Å that are parallel in this order have a mean cosine of +0.50, and the Pu–Pu pairs at 8.49 Å that are parallel in this order have a mean cosine of +0.12.", "In a classical Monte Carlo (UppASD) the cooled state orders at 11 K, against 87 K in mean field. That state isn't the collinear order that was calculated. The Curie–Weiss temperature is +84 K.", "The remaining notes are on the crystal's structure and ground state.", "The crystal's relaxation moved far from the starting structure.", "The crystal's relaxation began in space group C2/m with 11 atoms in the primitive cell, and didn't keep that symmetry.", "The ground state's moments on plutonium are the spins alone, without the orbital moments that spin–orbit coupling brings. The real moments on plutonium, and their order, may be quite different, or they may vanish.", "The magnetic order is undecided, since the lowest states are too close to rank with confidence."]}, "run_times": {"this_property": ["r²SCAN+U single point, 22 runs (spin-polarised): from 49 s (11 atoms, 140 k-points) to 37 min (22 atoms, 72 k-points) on 16 vCPUs, summing to 2.3 h.", "UppASD, classical Heisenberg Monte Carlo temperature scan with the model's ground state (2 spins and 8 couplings per cell, supercells of some thousands of spins): 49 s on 16 vCPUs (AMD EPYC).", "Together these used 38 vCPU-hours."]}}